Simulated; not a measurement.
{"formula": "Ta2V2C3", "space_group": "C2/m", "property": "relaxed structure and formation energy", "method": {"name": "r²SCAN", "program": "dft", "known_error": "On alloys and other crystals with few anions or none in our tests, it missed measured formation enthalpies by 0.05 eV per atom and volumes by 1.5% on average. Its competing phases and elements may have used any of our builds. Put on one zero, their energies agreed within 0.13 meV per atom in nine of ten, but about one magnetic run in fifty ended in another state."}, "notes": ["A learned potential took the relaxation's first steps, and DFT finished it. No distortion of lower symmetry was looked for, except any that an order of spins or orbitals brings, so the crystal may be unstable against one.", "The values with spin–orbit coupling rest on a further run, with no atom moved. All the others leave it out.", "The hull is built from a list of measured and predicted phases of these elements, in the same method. Most of those were relaxed by a learned potential and then loosely by DFT, which in a few left the potential's cell as it was.", "In our tests the cohesive energies of 22 transition metals missed by 0.4 eV per atom on average, and a compound carries its elements' errors in proportion.", "The states at the Fermi level are averaged over about 0.1 eV.", "A label such as C1 counts that element's sites, in the structure's order.", "The formation energy is relative to bcc Ta, bcc V and graphite.", "Our list of phases has no other structure of this formula, so none was compared."], "values": {"formation_energy_eV_per_atom": -0.683, "energy_above_hull_meV_per_atom": 2, "cohesive_energy_eV_per_atom": 7.55, "band_gap_eV": 0.0, "states_at_fermi_level_per_eV_per_atom": 0.5, "unenhanced_sommerfeld_coefficient_mJ_per_K2_per_mol_of_atoms": 1.18, "density_g_per_cm3": 10.51, "volume_Å3_per_atom": 11.28, "magnetic_order": "none", "formation_energy_with_spin_orbit_eV_per_atom": -0.681, "band_gap_with_spin_orbit_eV": 0.0, "states_at_fermi_level_with_spin_orbit_per_eV_per_atom": 0.5, "dimensions_of_bonding": 3, "is_polar": false, "nearest_neighbours_Å": {"V–C": 2.03, "Ta–C": 2.14}, "neighbours": {"Ta": "5 C (1 at 2.14, 2 at 2.20 and 2 at 2.22 Å), 7 V (3 at 2.94, 2 at 3.05 and 2 at 3.13 Å) and 5 Ta (2 at 3.06, 2 at 3.14 and 1 at 3.16 Å)", "V": "4 C at 2.03 Å, 4 V (2 at 2.73 and 2 at 3.06 Å) and 7 Ta (3 at 2.94, 2 at 3.05 and 2 at 3.13 Å)", "C1": "2 V at 2.03 Å and 4 Ta at 2.20 Å", "C2": "3 V at 2.03 Å and 3 Ta (1 at 2.14 and 2 at 2.22 Å)"}, "lowest_mixture_of_other_formulas": [{"formula": "V6C5", "space_group": "P3_112", "share_of_atoms": 0.524, "formation_energy_eV_per_atom": -0.662, "structure_is_from": "the Materials Project"}, {"formula": "Ta4C3", "space_group": "R-3m", "share_of_atoms": 0.333, "formation_energy_eV_per_atom": -0.715, "structure_is_from": "our own calculations"}, {"formula": "Ta2C", "space_group": "P-3m1", "share_of_atoms": 0.143, "formation_energy_eV_per_atom": -0.698, "structure_is_from": "the Materials Project"}], "energy_above_that_mixture_meV_per_atom": 2}, "structure": {"cell": {"a": 10.317, "b": 3.064, "c": 5.201, "beta": 106.11}, "sites": [["Ta", "4i", 0.3832, 0, 0.1426], ["V", "4i", 0.1466, 0, 0.3519], ["C", "2a", 0, 0, 0], ["C", "4i", 0.2475, 0, 0.7471]], "relaxed_in": "r²SCAN", "before_relaxation": {"source": "a calculated one from the Alexandria database", "space_group": "C2/m", "cell": {"a": 10.348, "b": 3.078, "c": 5.228, "beta": 105.72}, "sites": [["Ta", "4i", 0.3826, 0, 0.1407], ["V", "4i", 0.146, 0, 0.3531], ["C", "2a", 0, 0, 0], ["C", "4i", 0.2476, 0, 0.7468]]}}, "notes_on_the_results": {"notes": ["Through its 5 C, Ta shares edges with 5 Ta and 3 V, and corners with 2 Ta (Ta–C–Ta 180°) and 7 V. Through its 4 C, V shares edges with 3 Ta and 2 V, and corners with 7 Ta and 3 V (V–C–V 98 to 180°).", "The relaxed crystal is itself among the listed phases, one from Alexandria.", "No lower state came from starting with parallel or opposed spins."]}, "run_times": {"relaxation_and_ground_state": ["The learned potential PET-OMat, first guess at the structure, which DFT may not use (7 atoms): 16 s on 4 vCPUs (AMD EPYC).", "r²SCAN single point, 7 runs (7 atoms): from 6 s (432 k-points, light settings) to 15 s (432 k-points, spin-polarised, light settings) on 4 vCPUs (AMD EPYC), summing to 69 s.", "r²SCAN single point, 5 runs: from 6 s (7 atoms, 1,152 k-points) to 11 s (14 atoms, 216 k-points, spin-polarised, light settings) on 16 vCPUs (AMD EPYC), summing to 45 s.", "r²SCAN relaxation (7 atoms, 525 k-points, 8 steps): 9 s on 16 vCPUs (AMD EPYC).", "r²SCAN single point with band energies (7 atoms, 600 k-points, bands at 732 k-points): 7 s on 16 vCPUs (AMD EPYC).", "r²SCAN single point with density of states (7 atoms, 270 k-points, 2,160-point k-mesh for the density of states): 5 s on 16 vCPUs (AMD EPYC).", "r²SCAN+SOC single point with density of states (7 atoms, 270 k-points, 2,160-point k-mesh for the density of states): 19 s on 16 vCPUs (AMD EPYC).", "Together these used 28 vCPU-minutes."]}}